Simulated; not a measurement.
{"property": "capture of carriers at a defect's level", "host": "rutile SnO₂", "formula": "SnO2", "space_group": "P4_2/mnm", "defect": "S on a site of O", "symbol": "S_O", "level": "(+2/+1)", "series": ["Capture at the levels of S_O in rutile SnO₂", "Capture at the (+2/+1) level of S_O in rutile SnO₂, alone and with a neighbouring defect", "Capture at the (+2/+1) level of defects on a site of O in rutile SnO₂", "Capture at the (+2/+1) level of S on an anion's site, in several hosts"], "method": "Every value is calculated by DFT, and not measured, in our plane-wave PAW DFT code. Each is under its method's name: the screened hybrid HSE06; DD-r²SCAN, which is r²SCAN with a share of 1/ε∞ = 0.243 of unscreened exact exchange; the middle-range hybrid HISS; or plain r²SCAN, whose gap is too narrow. The cell has 120 sites, on r²SCAN's lattice, with one mean-value k-point and smooth cutoffs centred on 510 eV (HSE06 and HISS) and 540 eV (DD-r²SCAN and r²SCAN). Each charge's start came from a search of many sites, shapes and spins in r²SCAN and HSE06. HSE06 relaxed those starts. To find two states that a downhill path joins, one charge's structure is then given the other charge and relaxed. Each method relaxed both states at those spins, and followed each along the line through the minima, with closed shells kept unpolarised. Lower electronic states were searched for at both minima's structures, and not at the other points. The points take a looser SCF tolerance than the default, which moved a test's energy by under 0.2 meV. Where the carrier leaves its orbital on the defect, the difference of the two curves is extended as a straight line. Levels have Kumagai and Oba's correction (Phys. Rev. B 89, 195205), and count from that method's own band edges. The ions beyond the cell are added, as a second vibration that a point charge displaces, to the relaxation energies, Huang–Rhys factors, light, barriers and cross-sections. Cross-sections follow Alkauskas, Yan and Van de Walle (Phys. Rev. B 90, 075202), on each method's anharmonic curves. All take HSE06's electron–phonon coupling with the bands within 26 meV of the edge, uncorrected for the cell's charge, and a point charge's Sommerfeld factor at HSE06's harmonic mean mass. That analysis is by our own code. There is no spin–orbit coupling, dispersion term, vibrational entropy or narrowing of the gap by vibrations.", "lab_check": {"result": "This kind missed most of the marks that were set before it was compared with measurements. Only its levels passed. The figures are HSE06's, mostly for Si, Ge and GaN, and no gate oxide or silicon nitride was checked.", "levels": "Passed in HSE06 and DD-r²SCAN, and missed in the other two. 55 of 57 were found, and missed by 0.13 eV on average (10% of the gap), and by up to 0.67. DD-r²SCAN's missed by 0.13, HISS's by 0.18 and r²SCAN's by 0.28. Differences within a host missed by 0.14 eV, which is 90% of their mean size, though those over 0.2 eV had the right sign in 93% of pairs. The only three in oxides (Ga₂O₃ and ZnO) were all about 0.4 eV too shallow (34 to 71% of their depth). HSE06's gaps of GaN and AlN are 8% too narrow, and the other hybrids' 5 to 16% too wide. Oxides' gaps may be further off.", "relaxation_energies": "Missed. 20 were too large by 0.17 eV on average (53% of the measured mean), as an offset and not a factor, and the other hybrids' were larger still. In GaN about 0.07 eV of that comes from how the measured ones are defined. Changes within a host were good to 28%, and those over 0.1 eV had the right sign in 96% of pairs. Ten phonon energies were 37% too low, largely as they leave out the ions beyond the cell.", "light": "Missed. All 16 energies were too low, by 0.45 eV on average (17%; DD-r²SCAN's missed by 12% and HISS's by 11%) and by up to 1.3 in ZnO, though changes over 0.2 eV within a host all had the right sign. Ten widths in GaN were within 11% on average, but their order was unreliable.", "cross_sections": "Missed badly. 30 of 44 got a value. The 16 that release under three times their relaxation energy were off by a median factor of 10, and by up to 10⁵. The other 14 were off by a median factor of about 6,000, and by up to 10¹⁰ or more, nearly all too low, as were all 7 at attractive centres.", "barriers": "Missed. The cross-sections' own had a value for only 11, which missed by 0.02 eV on average, or as much as their size. Of the 16 classical barriers on the curves, 8 were under 0.1 eV, and the rest were 0.12 to 2.3 eV. So a high barrier or a small cross-section here doesn't show that the real capture is slow."}, "known_error": "A random sample, of 69 levels of 25 defects, was repeated in HSE06 in a cell about twice as large, at one k-point. In gaps over 2 eV the levels moved by 0.3% of the gap on average, the relaxation energies by 1.5% of their mean and the barriers by 5% of theirs. In narrower gaps those were 1.3%, 7% and 27%, the last mostly in a few cases. Cross-sections typically moved under twofold, but at worst by over 10⁵ (in Ge). By the later, fuller set of those repeats, about one in nine distances between the minima, and one in seven Huang–Rhys factors, moved by 10% or more. Searching 26 crossings in all coordinates changed their barriers by about 20% of their mean, and lowered 5 by over 0.1 eV. In a small cell, VASP's HSE06 repeated 172 sums of the two relaxation energies to 0.3% of their mean in the wider gaps, and to 0.5% in the narrower. In one more it ended in another electronic state, and was 55% higher. A barrier that rests on an extended curve is rough. Searching 47 defects again, with three times the random moves, found a state that was over 0.1 eV lower at 5 of their 154 stable charges (3%), all in oxides.", "definitions": "Q is the mass-weighted distance along the straight line from the higher charge's minimum (x = 0) to the lower's (x = 1). A charge's relaxation energy is its energy at the other's structure above its own minimum. Its phonon energy is from the cell's curvature along Q about that minimum, and its Huang–Rhys factor counts the phonons in its relaxation. A barrier on the curves is the least classical energy at which the two states meet, with the carrier at its band's edge. Tunnelling or a crossing off the line can make a real activation energy far lower, and a repulsive centre's field adds to it. Marcus's is (released − λ)²/4λ, for the mean relaxation energy λ, where the two are within twofold. A capture is inverted if it releases more than the final charge's relaxation energy. Light's energies are vertical ones, between the level and that band's edge. They're given where they lie in the gap and both charges keep the carrier on the defect, and don't show that it glows. A width is at half height, for a Gaussian. It takes one vibration along the line for all those in the cell, and so is narrower than they would give wherever soft and stiff ones both take part. A cross-section is for direct capture by many phonons alone, into one final structure, and is the coefficient over √(3kT/m), with the density-of-states mass. It leaves out capture through excited or hydrogen-like states, other vibrations, Auger capture and light, so a real one can be far larger. The carrier is taken to be in its band, though many oxides trap holes by themselves. A host's atom between the sites, with an empty site beside it, has sometimes just swung aside by about 1 Å, with its bonds whole. A small v is a vacancy.", "notes_with_values_in_HSE06_unless_they_name_another_method": ["Some of these results are doubtful; see the notes after them."], "band_gap_eV": {"HSE06": 2.86, "DD-r²SCAN": 3.99, "HISS": 4.05, "r²SCAN": 1.78}, "level_above_valence_band_eV": {"HSE06": 1.19, "DD-r²SCAN": 1.53, "HISS": 1.77, "r²SCAN": 0.03}, "distance_between_the_minima_u½Å": {"HSE06": 7.17, "DD-r²SCAN": 7.1, "HISS": 7.16, "r²SCAN": 7.11}, "longest_move_of_an_atom_Å": {"HSE06": 0.74, "DD-r²SCAN": 0.77, "HISS": 0.79, "r²SCAN": 0.7}, "part_of_each_relaxation_energy_from_ions_beyond_the_cell_eV": 0.28, "states": [{"charge": 2, "net_spin_μB": 0, "structure_in_HSE06": "One S lies 0.63 Å from a 3-fold site of O, with 1 O at 1.67 Å and 3 Sn at 2.38 to 2.50 Å. Of the host's other atoms, these have drawn apart: Sn–O from 2.07 to 2.86 Å.", "relaxation_energy_eV": {"HSE06": 2.12, "DD-r²SCAN": 2.28, "HISS": 2.76, "r²SCAN": 0.98}, "phonon_energy_meV": {"HSE06": 61, "DD-r²SCAN": 62, "HISS": 65, "r²SCAN": 55}, "Huang_Rhys_factor": {"HSE06": 34.0, "DD-r²SCAN": 36.0, "HISS": 42.0, "r²SCAN": 16.0}}, {"charge": 1, "net_spin_μB": 1, "structure_in_HSE06": "One S lies on a 3-fold site of O, with 3 Sn at 2.36 to 2.40 Å and 9 O at 2.79 to 2.98 Å. Only an atom's twelve nearest neighbours are counted, and others may be as near as the last.", "relaxation_is_a_rough_one_from_an_extended_curve_in": "HSE06, DD-r²SCAN, HISS and r²SCAN", "relaxation_energy_eV": {"HSE06": 2.75, "DD-r²SCAN": 3.15, "HISS": 3.28, "r²SCAN": 2.72}, "phonon_energy_meV": {"HSE06": 29, "DD-r²SCAN": 31, "HISS": 32, "r²SCAN": 27}, "Huang_Rhys_factor": {"HSE06": 89.0, "DD-r²SCAN": 96.0, "HISS": 97.0, "r²SCAN": 92.0}}], "electron_capture": {"reaction": "S_O(+2) + e⁻ → S_O(+1)", "centre": "attractive", "energy_released_eV": {"HSE06": 1.67, "DD-r²SCAN": 2.46, "HISS": 2.28, "r²SCAN": 1.75}, "barrier_rests_on_an_extended_curve_in": "DD-r²SCAN, HISS and r²SCAN", "barrier_on_the_curves_eV": {"DD-r²SCAN": 0.09}, "Marcus's_barrier_eV": {"HSE06": 0.06, "DD-r²SCAN": 0.01, "HISS": 0.05}, "no_cross_section": "No usable electron–phonon coupling was obtained."}, "hole_capture": {"reaction": "S_O(+1) + h⁺ → S_O(+2)", "centre": "repulsive", "energy_released_eV": {"HSE06": 1.19, "DD-r²SCAN": 1.53, "HISS": 1.77, "r²SCAN": 0.03}, "barrier_rests_on_an_extended_curve_in": "r²SCAN", "Marcus's_barrier_eV": {"HSE06": 0.16, "DD-r²SCAN": 0.13, "HISS": 0.13}, "no_cross_section": "No usable electron–phonon coupling was obtained."}, "agreement_between_methods": {"the_level_lies": {"in the gap's lower half": "HSE06, DD-r²SCAN, HISS and r²SCAN"}, "the_lower_barrier_on_the_curves_is": {"the electron's": "HSE06, DD-r²SCAN, HISS and r²SCAN"}, "the_electron's_capture_is": {"not inverted": "HSE06, DD-r²SCAN, HISS and r²SCAN"}, "the_hole's_capture_is": {"not inverted": "HSE06, DD-r²SCAN, HISS and r²SCAN"}, "range_of_λ_among_the_hybrids_as_percent_of_its_mean": 21}, "atoms_in_HSE06": {"orbital_that_takes_the_carrier": "By Löwdin's projections at x = 0.43 and one k-point, which can make like atoms differ, it has 50% on S1 (mostly p) and 27% on O1 (mostly p), and 3% on the half of the atoms that is furthest from the defect.", "bonds_and_near_distances_that_change_most_Å_from_+2_to_+1": ["O1–S1 1.671 → 2.978", "Sn4–O1 2.860 → 2.078", "Sn1–O1 2.278 → 2.065", "Sn3–S1 2.502 → 2.363", "Sn1–O2 1.937 → 2.064", "O3–Sn5 2.174 → 2.069"], "columns": "atom | place at x = 0, in Å from the defect's middle | move to x = 1, in Å | moments at x = 0 and 1, in μB | Bader charges likewise", "nearest_atoms": ["S1 | 0.00 0.00 0.00 | 0.33 -0.54 -0.21 | 0.00 0.70 | 0.06 -0.48", "O1 | -0.20 1.42 0.86 | 0.08 0.51 0.53 | 0.00 0.03 | -1.21 -1.31", "Sn1 | 1.75 0.47 1.53 | -0.27 0.17 -0.01 | 0.00 0.02 | 2.52 2.54", "Sn2 | 1.44 0.61 -1.90 | 0.04 0.03 -0.05 | 0.00 0.02 | 2.52 2.54", "Sn3 | -1.33 -2.11 -0.19 | -0.03 -0.08 -0.02 | 0.00 0.02 | 2.55 2.55", "O2 | 2.90 -1.09 1.40 | -0.08 0.16 0.00 | 0.00 0.03 | -1.31 -1.31", "O3 | -1.96 3.68 1.38 | -0.06 0.07 0.01 | 0.00 0.00 | -1.29 -1.31", "Sn4 | -1.22 2.90 3.09 | 0.11 -0.08 -0.10 | 0.00 0.00 | 2.58 2.64", "Sn5 | -3.47 5.24 1.38 | 0.02 -0.01 0.00 | 0.00 0.00 | 2.63 2.64"]}, "curves_in_HSE06": {"columns": "x | Q in u½Å | the cell's energy in eV above its own minimum, of S_O(+2) | of S_O(+1). Brackets mark a point that the curve leaves out, as one charge's electrons are changing their state there or before it, and a dash one that wasn't obtained.", "points": ["-0.27 | -1.93 | 2.674 | (4.622)", "-0.21 | -1.54 | 1.455 | (3.402)", "-0.15 | -1.10 | 0.627 | (2.572)", "-0.11 | -0.81 | 0.303 | (2.247)", "0.00 | 0.00 | 0.000 | (1.924)", "0.14 | 1.03 | 0.267 | 1.756", "0.29 | 2.05 | 0.784 | 1.213", "0.43 | 3.07 | 1.293 | 0.805", "0.57 | 4.10 | 1.653 | 0.518", "0.71 | 5.12 | 1.813 | 0.283", "0.86 | 6.15 | 1.832 | 0.087", "1.00 | 7.17 | 1.843 | 0.000", "1.19 | 8.54 | 2.098 | 0.228", "1.30 | 9.33 | 2.493 | 0.633", "1.43 | 10.23 | 3.275 | 1.441", "1.54 | 11.08 | 4.448 | 2.648"]}, "host_crystal": {"primitive_cell_Å": ["0.0000 0.0000 3.2007", "4.7596 0.0000 0.0000", "0.0000 4.7596 0.0000"], "supercell_matrix": [[-2, 2, -1], [2, -1, -2], [-2, -2, 1]], "nearest_image_Å": 12.4, "means_over_directions_in_r²SCAN": {"optical_permittivity": 4.12, "static_permittivity": 11.2, "mean_longitudinal_optical_phonon_meV": 79}, "masses_of_one_band_and_valley_in_HSE06": {"electron": {"density_of_states": 0.23, "harmonic_mean": 0.23}, "hole": {"density_of_states": 1.4, "harmonic_mean": 1.4}}}, "notes_on_the_results": {"notes_with_values_in_HSE06_unless_they_name_another_method": ["This S_O(+2) lies 0.05 eV above the lowest that was found at that charge. The level between the two charges' lowest states is at 1.24 eV from the valence band's edge.", "S_O(+2) is never the lowest charge (a negative U), by at least 0.53 eV: +4 and 0 are equal at 1.42 eV from the valence band's edge.", "At the other charge's structure S_O(+2) has a lower electronic state than the one whose values are given: by 0.24 eV in HSE06 (net spin 0 μB), 0.33 eV in DD-r²SCAN (net spin 0 μB), 0.29 eV in HISS (net spin 0 μB) and 0.17 eV in r²SCAN (net spin 0 μB).", "S_O(+1) is never the lowest charge (a negative U), by at least 0.35 eV: +4 and 0 are equal at 1.42 eV from the valence band's edge.", "When the lowest S_O(+2) was given an electron, a carrier stayed spread over the cell as it relaxed.", "In HSE06, DD-r²SCAN and HISS an atom moves by over 0.6 Å, so one straight vibration describes the change only roughly.", "In r²SCAN the relaxation energy of S_O(+2) is from a calculated point that the curves leave out, where the carrier has partly spread. The extended curve passes above it, at 3.53 eV, since the spreading lowers that point and the extension can overshoot, so the hole's barrier is rough.", "In r²SCAN the curves leave out one or more points at or between the minima, from where the energy or slope breaks from their trend, so barriers beyond that are less sure.", "In r²SCAN a curve has a hump between the minima, so the straight line is a poor path, and its barriers, phonon energies and cross-sections may be far off."]}, "run_times": ["HSE06 relaxation and search for lower electronic states in our DFT code, 4 runs (120 atoms): 17 to 24 s each on one H100.", "HSE06 in our DFT code: both charges' relaxations, the points of both curves, and the searches for lower electronic states (120 atoms): 151 s on one H100.", "HSE06 relaxation of the perfect supercell, and band edges in the primitive cell, in our DFT code (120 atoms): 16 s on one H200.", "DD-r²SCAN in our DFT code: both charges' relaxations, the points of both curves, and the searches for lower electronic states (120 atoms): 196 s on one H100.", "DD-r²SCAN relaxation of the perfect supercell, and band edges in the primitive cell, in our DFT code (120 atoms): 12 s on one H200.", "HISS in our DFT code: both charges' relaxations, the points of both curves, and the searches for lower electronic states (120 atoms): 214 s on one H100.", "HISS relaxation of the perfect supercell, and band edges in the primitive cell, in our DFT code (120 atoms): 22 s on one H200.", "r²SCAN in our DFT code: both charges' relaxations, the points of both curves, and the searches for lower electronic states (120 atoms): 629 s on 32 vCPUs (AMD EPYC 9755).", "r²SCAN relaxation of the perfect supercell, and band edges in the primitive cell, in our DFT code (120 atoms): 14 s on 32 vCPUs (Intel Xeon)."]}